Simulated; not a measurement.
{"series": "a proton that crosses the interface in a stack of HfO₂/SiO₂ on Si(001)", "what_changes": "the site", "about": "These values are gathered from the members' own records, and the series may have further members that aren't given here. A pair of members is compared in the methods that have both. The methods disagree on it if two put it in opposite orders, each by more than any stated margin, and it's otherwise too close to tell if one is within that margin. Signs are counted likewise. A percentage is null where the mean size is within the margin. Agreement between methods doesn't show that they're right.", "quantities": [{"quantity": "the barrier from the start, in eV", "methods_and_checks": ["Plane-wave PAW DFT, with waves that fade out about a cutoff of 510 eV and end at 561, the one k-point (¼, ¼, ¼) and 0.01 eV of Gaussian smearing. A learned potential proposed each route, and r²SCAN and HSE06 each relaxed its ends and its elastic band, unless a member's note says otherwise. The other hybrids are single points on HSE06's path, and the other functionals on r²SCAN's. Each member has its own lowest route, so the partner atoms can differ, as well as what the series changes. A route has a start and an end. Each is this route's own local minimum, with the reactants or the products side by side, and their lowest form can lie well under it. Against 10 measured activation energies of H₂'s reaction with dangling bonds and of the H's loss, with zero-point terms, HSE06 was 0.35 eV off on average (16% of their size). That missed our marks, but beat predicting no change between like cases. The others' mean misses were: HISS 0.36 eV (17%), r²SCAN 0.39 eV (18%). At the Si and Ge of a channel, its barriers counted from H₂ in the gas were on average 0.33 eV too low (21%), and its energies to free an H atom 0.48 eV too high (18%). Some of the measured barriers count from H₂ dissolved in the oxide, which could move that first error by 0.1 eV (6%) either way. Those are all in Si, SiGe, SiC or SiO₂, and no other material's, passivant's or step's energy was checked."], "members": [{"member": "one of the stack's own O atoms, at O106, 1.0 Å into the amorphous SiO₂ from interface 1, the upper (001) face of Si under SiO₂", "note": "In r²SCAN another route's start, with the reactants placed otherwise, lies 0.25 eV under this one's, so the barrier from there is that much higher.", "HSE06": 1.27, "HISS": 1.49, "r²SCAN": 1.26}, {"member": "one of the stack's own O atoms, at O107, 1.3 Å into the amorphous SiO₂ from interface 1, the upper (001) face of Si under SiO₂", "note": "In r²SCAN another route's start, with the reactants placed otherwise, lies 0.28 eV under this one's, so the barrier from there is that much higher.", "HSE06": 1.69, "HISS": 1.9, "r²SCAN": 1.66}, {"member": "one of the stack's own O atoms, at O112, 1.3 Å into the amorphous SiO₂ from interface 4, the lower (001) face of Si under SiO₂", "HSE06": 1.95, "HISS": 2.17, "r²SCAN": 1.94}, {"member": "one of the stack's own O atoms, at O180, 2.2 Å into the amorphous SiO₂ from interface 4, the lower (001) face of Si under SiO₂", "HSE06": 1.14, "HISS": 1.35, "r²SCAN": 1.12}], "agreement": {"margin": 0.05, "all methods": {"on_each_member's_sign": {"agree": 4, "disagree": 0}, "on_each_pair's_order": {"agree": 6, "disagree": 0}}, "HISS against HSE06": {"on_each_member's_sign": {"agree": 4, "disagree": 0}, "on_each_pair's_order": {"agree": 6, "disagree": 0}, "mean_difference": 0.215, "mean_absolute_difference_as_percent_of_the_mean_size": 14.2, "mean_absolute_difference_in_changes_between_members_as_percent_of_their_mean_size": 1.4}, "r²SCAN against HSE06": {"on_each_member's_sign": {"agree": 4, "disagree": 0}, "on_each_pair's_order": {"agree": 6, "disagree": 0}, "mean_difference": -0.0175, "mean_absolute_difference_as_percent_of_the_mean_size": 1.2, "mean_absolute_difference_in_changes_between_members_as_percent_of_their_mean_size": 2.5}}}, {"quantity": "the reverse barrier, in eV", "methods_and_checks": ["Plane-wave PAW DFT, with waves that fade out about a cutoff of 510 eV and end at 561, the one k-point (¼, ¼, ¼) and 0.01 eV of Gaussian smearing. A learned potential proposed each route, and r²SCAN and HSE06 each relaxed its ends and its elastic band, unless a member's note says otherwise. The other hybrids are single points on HSE06's path, and the other functionals on r²SCAN's. Each member has its own lowest route, so the partner atoms can differ, as well as what the series changes. A route has a start and an end. Each is this route's own local minimum, with the reactants or the products side by side, and their lowest form can lie well under it. Against 10 measured activation energies of H₂'s reaction with dangling bonds and of the H's loss, with zero-point terms, HSE06 was 0.35 eV off on average (16% of their size). That missed our marks, but beat predicting no change between like cases. The others' mean misses were: HISS 0.36 eV (17%), r²SCAN 0.39 eV (18%). At the Si and Ge of a channel, its barriers counted from H₂ in the gas were on average 0.33 eV too low (21%), and its energies to free an H atom 0.48 eV too high (18%). Some of the measured barriers count from H₂ dissolved in the oxide, which could move that first error by 0.1 eV (6%) either way. Those are all in Si, SiGe, SiC or SiO₂, and no other material's, passivant's or step's energy was checked."], "members": [{"member": "one of the stack's own O atoms, at O106, 1.0 Å into the amorphous SiO₂ from interface 1, the upper (001) face of Si under SiO₂", "note": "In r²SCAN another route's start, with the reactants placed otherwise, lies 0.25 eV under this one's, so the barrier from there is that much higher.", "HSE06": 1.25, "HISS": 1.38, "r²SCAN": 1.12}, {"member": "one of the stack's own O atoms, at O107, 1.3 Å into the amorphous SiO₂ from interface 1, the upper (001) face of Si under SiO₂", "note": "In r²SCAN another route's start, with the reactants placed otherwise, lies 0.28 eV under this one's, so the barrier from there is that much higher.", "HSE06": 1.47, "HISS": 1.6, "r²SCAN": 1.34}, {"member": "one of the stack's own O atoms, at O112, 1.3 Å into the amorphous SiO₂ from interface 4, the lower (001) face of Si under SiO₂", "HSE06": 1.7, "HISS": 1.87, "r²SCAN": 1.58}, {"member": "one of the stack's own O atoms, at O180, 2.2 Å into the amorphous SiO₂ from interface 4, the lower (001) face of Si under SiO₂", "HSE06": 1.26, "HISS": 1.44, "r²SCAN": 1.11}], "agreement": {"margin": 0.05, "all methods": {"on_each_member's_sign": {"agree": 4, "disagree": 0}, "on_each_pair's_order": {"agree": 5, "disagree": 0, "too_close_to_tell": 1}}, "HISS against HSE06": {"on_each_member's_sign": {"agree": 4, "disagree": 0}, "on_each_pair's_order": {"agree": 5, "disagree": 0, "too_close_to_tell": 1}, "mean_difference": 0.153, "mean_absolute_difference_as_percent_of_the_mean_size": 10.7, "mean_absolute_difference_in_changes_between_members_as_percent_of_their_mean_size": 12.2}, "r²SCAN against HSE06": {"on_each_member's_sign": {"agree": 4, "disagree": 0}, "on_each_pair's_order": {"agree": 5, "disagree": 0, "too_close_to_tell": 1}, "mean_difference": -0.132, "mean_absolute_difference_as_percent_of_the_mean_size": 9.3, "mean_absolute_difference_in_changes_between_members_as_percent_of_their_mean_size": 5.8}}}, {"quantity": "the reaction energy, in eV", "methods_and_checks": ["Plane-wave PAW DFT, with waves that fade out about a cutoff of 510 eV and end at 561, the one k-point (¼, ¼, ¼) and 0.01 eV of Gaussian smearing. A learned potential proposed each route, and r²SCAN and HSE06 each relaxed its ends and its elastic band, unless a member's note says otherwise. The other hybrids are single points on HSE06's path, and the other functionals on r²SCAN's. Each member has its own lowest route, so the partner atoms can differ, as well as what the series changes. A route has a start and an end. Each is this route's own local minimum, with the reactants or the products side by side, and their lowest form can lie well under it. Against 10 measured activation energies of H₂'s reaction with dangling bonds and of the H's loss, with zero-point terms, HSE06 was 0.35 eV off on average (16% of their size). That missed our marks, but beat predicting no change between like cases. The others' mean misses were: HISS 0.36 eV (17%), r²SCAN 0.39 eV (18%). At the Si and Ge of a channel, its barriers counted from H₂ in the gas were on average 0.33 eV too low (21%), and its energies to free an H atom 0.48 eV too high (18%). Some of the measured barriers count from H₂ dissolved in the oxide, which could move that first error by 0.1 eV (6%) either way. Those are all in Si, SiGe, SiC or SiO₂, and no other material's, passivant's or step's energy was checked."], "members": [{"member": "one of the stack's own O atoms, at O106, 1.0 Å into the amorphous SiO₂ from interface 1, the upper (001) face of Si under SiO₂", "note": "In r²SCAN another route's start, with the reactants placed otherwise, lies 0.25 eV under this one's, so the barrier from there is that much higher.", "HSE06": 0.02, "HISS": 0.11, "r²SCAN": 0.14}, {"member": "one of the stack's own O atoms, at O107, 1.3 Å into the amorphous SiO₂ from interface 1, the upper (001) face of Si under SiO₂", "note": "In r²SCAN another route's start, with the reactants placed otherwise, lies 0.28 eV under this one's, so the barrier from there is that much higher.", "HSE06": 0.21, "HISS": 0.3, "r²SCAN": 0.32}, {"member": "one of the stack's own O atoms, at O112, 1.3 Å into the amorphous SiO₂ from interface 4, the lower (001) face of Si under SiO₂", "HSE06": 0.25, "HISS": 0.3, "r²SCAN": 0.36}, {"member": "one of the stack's own O atoms, at O180, 2.2 Å into the amorphous SiO₂ from interface 4, the lower (001) face of Si under SiO₂", "HSE06": -0.12, "HISS": -0.08, "r²SCAN": 0.01}], "agreement": {"margin": 0.05, "all methods": {"on_each_member's_sign": {"agree": 2, "disagree": 0, "too_close_to_tell": 2}, "on_each_pair's_order": {"agree": 5, "disagree": 0, "too_close_to_tell": 1}}, "HISS against HSE06": {"on_each_member's_sign": {"agree": 3, "disagree": 0, "too_close_to_tell": 1}, "on_each_pair's_order": {"agree": 5, "disagree": 0, "too_close_to_tell": 1}, "mean_difference": 0.0675, "mean_absolute_difference_as_percent_of_the_mean_size": 45.0, "mean_absolute_difference_in_changes_between_members_as_percent_of_their_mean_size": 14.6}, "r²SCAN against HSE06": {"on_each_member's_sign": {"agree": 2, "disagree": 0, "too_close_to_tell": 2}, "on_each_pair's_order": {"agree": 5, "disagree": 0, "too_close_to_tell": 1}, "mean_difference": 0.118, "mean_absolute_difference_as_percent_of_the_mean_size": 78.3, "mean_absolute_difference_in_changes_between_members_as_percent_of_their_mean_size": 5.4}}}]}